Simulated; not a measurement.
{"formula": "Pd8CuIn2", "space_group": "C2/m", "property": "relaxed structure and formation energy", "method": {"name": "r²SCAN", "program": "dft", "known_error": "On alloys and other crystals with few anions or none in our tests, it missed measured formation enthalpies by 0.05 eV per atom and volumes by 1.5% on average. Its competing phases and elements may have used any of our builds. Put on one zero, their energies agreed within 0.13 meV per atom in nine of ten, but about one magnetic run in fifty ended in another state."}, "notes": ["A learned potential took the relaxation's first steps, and DFT finished it. No distortion of lower symmetry was looked for, except any that an order of spins or orbitals brings, so the crystal may be unstable against one.", "The hull is built from a list of measured and predicted phases of these elements, in the same method. Most of those were relaxed by a learned potential and then loosely by DFT, which in a few left the potential's cell as it was.", "In our tests the cohesive energies of 22 transition metals missed by 0.4 eV per atom on average, and a compound carries its elements' errors in proportion.", "The states at the Fermi level are averaged over about 0.1 eV.", "A label such as Pd1 counts that element's sites, in the structure's order.", "The formation energy is relative to fcc Pd (ferromagnetic in r²SCAN, unlike the real metal; the moments lower that metal by about 10 meV per Pd atom), fcc Cu and tetragonal In.", "Our list of phases has no other structure of this formula, so none was compared."], "values": {"formation_energy_eV_per_atom": -0.332, "energy_above_hull_meV_per_atom": 62, "cohesive_energy_eV_per_atom": 4.1, "band_gap_eV": 0.0, "states_at_fermi_level_per_eV_per_atom": 0.4, "unenhanced_sommerfeld_coefficient_mJ_per_K2_per_mol_of_atoms": 0.95, "density_g_per_cm3": 11.14, "volume_Å3_per_atom": 15.51, "magnetic_order": "none", "dimensions_of_bonding": 3, "is_polar": false, "nearest_neighbours_Å": {"Pd–Cu": 2.62, "Pd–In": 2.68, "Pd–Pd": 2.69}, "neighbours": {"Pd1": "1 Cu at 2.71 Å, 8 Pd at 2.75 to 2.95 Å and 3 In (2 at 2.78 and 1 at 2.87 Å) [cuboctahedron]", "Pd2": "1 Cu at 2.62 Å, 3 In (1 at 2.68 and 2 at 2.78 Å) and 8 Pd at 2.78 to 2.96 Å [cuboctahedron]", "Pd3": "7 Pd at 2.69 to 2.85 Å, 3 In (2 at 2.80 and 1 at 2.83 Å) and 2 Cu at 2.84 Å [cuboctahedron]", "Pd4": "9 Pd at 2.69 to 2.95 Å, 1 In at 2.71 Å and 2 Cu at 2.79 Å [cuboctahedron]", "Cu": "12 Pd at 2.62 to 2.84 Å [cuboctahedron]", "In": "10 Pd at 2.68 to 2.87 Å and 2 In at 3.12 Å [cuboctahedron]"}, "shortest_distances_of_other_pairs_Å": {"Cu–In": 3.87}, "lowest_mixture_of_other_formulas": [{"formula": "Pd4In", "space_group": "I4/m", "share_of_atoms": 0.455, "formation_energy_eV_per_atom": -0.414, "structure_is_from": "our own calculations"}, {"formula": "Pd3In", "space_group": "I4/mmm", "share_of_atoms": 0.364, "formation_energy_eV_per_atom": -0.503, "structure_is_from": "the Materials Project"}, {"formula": "PdCu", "space_group": "Pm-3m", "share_of_atoms": 0.182, "formation_energy_eV_per_atom": -0.124, "structure_is_from": "the Materials Project"}], "energy_above_that_mixture_meV_per_atom": 62}, "structure": {"cell": {"a": 13.966, "b": 4.094, "c": 6.24, "beta": 106.98}, "sites": [["Pd", "4i", 0.093, 0, 0.4468], ["Pd", "4i", 0.1719, 0, 0.91], ["Pd", "4i", 0.3592, 0, 0.8141], ["Pd", "4i", 0.462, 0, 0.2687], ["Cu", "2a", 0, 0, 0], ["In", "4i", 0.2801, 0, 0.3419]], "relaxed_in": "r²SCAN", "before_relaxation": {"source": "a calculated one from the Alexandria database", "space_group": "C2/m", "cell": {"a": 14.129, "b": 4.143, "c": 6.316, "beta": 107.03}, "sites": [["Pd", "4i", 0.0929, 0, 0.4469], ["Pd", "4i", 0.172, 0, 0.9096], ["Pd", "4i", 0.3594, 0, 0.8143], ["Pd", "4i", 0.4618, 0, 0.2692], ["Cu", "2a", 0, 0, 0], ["In", "4i", 0.2799, 0, 0.3417]]}}, "notes_on_the_results": {"notes": ["No lower state came from starting with parallel spins."]}, "run_times": {"relaxation_and_ground_state": ["The learned potential PET-MAD, first guess at the structure, which DFT may not use (11 atoms): 14 s on 4 vCPUs (AMD EPYC).", "r²SCAN single point, 2 runs (11 atoms): 12 s (200 k-points, light settings) and 19 s (72 k-points, spin-polarised) on 4 vCPUs.", "r²SCAN single point, 3 runs (11 atoms): from 9 s (200 k-points, spin-polarised, light settings) to 12 s (576 k-points) on 16 vCPUs (AMD EPYC), summing to 32 s.", "r²SCAN relaxation, 2 runs (11 atoms): 14 s (243 k-points, 5 steps) and 26 s (576 k-points, 4 steps) on 16 vCPUs.", "r²SCAN single point with band energies (11 atoms, 315 k-points, bands at 348 k-points): 19 s on 16 vCPUs (AMD EPYC).", "Together these used 27 vCPU-minutes."]}}